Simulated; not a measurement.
{"formula": "WFe14Ge", "space_group": "Cmmm", "property": "relaxed structure and formation energy", "method": {"name": "r²SCAN", "program": "dft", "known_error": "On magnetic metals in our tests, it missed measured formation enthalpies by 0.08 eV per atom and volumes by 2% on average. Its competing phases and elements may have used any of our builds. Put on one zero, their energies agreed within 0.13 meV per atom in nine of ten, but about one magnetic run in fifty ended in another state."}, "notes": ["A learned potential took the relaxation's first steps, and DFT finished it. No distortion of lower symmetry was looked for, except any that an order of spins or orbitals brings, so the crystal may be unstable against one.", "The values with spin–orbit coupling rest on a further run, with no atom moved and the spins started along c. All the others leave it out.", "The hull is built from a list of measured and predicted phases of these elements, in the same method. Most of those were relaxed by a learned potential and then loosely by DFT, which in a few left the potential's cell as it was.", "In our tests the cohesive energies of 22 transition metals missed by 0.4 eV per atom on average, and a compound carries its elements' errors in proportion.", "The states at the Fermi level are averaged over about 0.1 eV.", "A label such as Fe1 counts that element's sites, in the structure's order.", "The formation energy is relative to bcc W, ferromagnetic bcc Fe and diamond Ge.", "Our list of phases has no other structure of this formula, so none was compared.", "r²SCAN puts the magnetic metals Cr, Fe and Co too low in energy beside many of their compounds, so one that has been made can seem unstable, most of all where that element is among its competing phases. In our tests, the formation energies of CoSb, Co₂P, Zr₂Co, HfCo₂, FeGe, FeSi and Cr₃Si lay about 0.1 to 0.2 eV per atom above measured ones, but those of Pt's alloys with Cr or Fe (CrPt₃, FePt, FePt₃ and Fe₃Pt) lay about as far below.", "r²SCAN can give a metal moments that are too large, or that the real one lacks, and can choose the wrong order."], "values": {"formation_energy_eV_per_atom": 0.028, "energy_above_hull_meV_per_atom": 62, "cohesive_energy_eV_per_atom": 4.79, "band_gap_eV": 0.0, "states_at_fermi_level_per_eV_per_atom": 0.59, "unenhanced_sommerfeld_coefficient_mJ_per_K2_per_mol_of_atoms": 1.39, "density_g_per_cm3": 8.95, "volume_Å3_per_atom": 12.04, "magnetic_order": "ferrimagnetic", "kind_of_order_is_decided_in_this_method": true, "net_moment_μB_per_formula_unit": 34.68, "formation_energy_with_spin_orbit_eV_per_atom": 0.03, "band_gap_with_spin_orbit_eV": 0.0, "states_at_fermi_level_with_spin_orbit_per_eV_per_atom": 0.57, "dimensions_of_bonding": 3, "is_polar": false, "nearest_neighbours_Å": {"Fe–Fe": 2.45, "Fe–Ge": 2.5, "W–Fe": 2.5}, "neighbours": {"W": "12 Fe (4 at 2.50, 4 at 2.54 and 4 at 2.89 Å) and 2 Ge at 2.91 Å", "Fe1, Fe2 and Fe4": "14 Fe (8 at 2.45 to 2.50 and 6 at 2.84 to 2.91 Å)", "Fe3": "2 W at 2.50 Å, 2 Ge at 2.50 Å and 10 Fe (4 at 2.50, 2 at 2.91 and 4 at 2.92 Å)", "Fe5": "12 Fe (8 at 2.50 to 2.51 and 4 at 2.87 to 2.91 Å), 1 Ge at 2.87 Å and 1 W at 2.89 Å", "Fe6": "12 Fe (6 at 2.45 to 2.51 and 6 at 2.84 to 2.92 Å), 1 W at 2.54 Å and 1 Ge at 2.55 Å", "Ge": "12 Fe (4 at 2.50, 4 at 2.55 and 4 at 2.87 Å) and 2 W at 2.91 Å"}, "lowest_mixture_of_other_formulas": [{"formula": "Fe15Ge", "space_group": "Cmmm", "share_of_atoms": 0.833, "formation_energy_eV_per_atom": -0.034, "structure_is_by_analogy": true}, {"formula": "Fe9Ge", "space_group": "C2/m", "share_of_atoms": 0.104, "formation_energy_eV_per_atom": -0.05, "structure_is_by_analogy": true}, {"formula": "W", "share_of_atoms": 0.062}], "energy_above_that_mixture_meV_per_atom": 62}, "structure": {"cell": {"a": 5.817, "b": 8.138, "c": 8.137}, "sites": [["W", "2a", 0, 0, 0], ["Fe", "2c", 0.5, 0, 0.5], ["Fe", "2d", 0, 0, 0.5], ["Fe", "4e", 0.25, 0.25, 0], ["Fe", "4f", 0.25, 0.25, 0.5], ["Fe", "8n", 0, 0.2513, 0.2501], ["Fe", "8o", 0.249, 0, 0.2571], ["Ge", "2b", 0.5, 0, 0]], "relaxed_in": "r²SCAN", "before_relaxation": {"source": "a calculated one from the Alexandria database", "space_group": "Cmmm", "cell": {"a": 5.779, "b": 8.083, "c": 8.095}, "sites": [["W", "2a", 0, 0, 0], ["Fe", "2c", 0.5, 0, 0.5], ["Fe", "2d", 0, 0, 0.5], ["Fe", "4e", 0.25, 0.25, 0], ["Fe", "4f", 0.25, 0.25, 0.5], ["Fe", "8n", 0, 0.2504, 0.2526], ["Fe", "8o", 0.2508, 0, 0.2557], ["Ge", "2b", 0.5, 0, 0]]}}, "run_times": {"relaxation_and_ground_state": ["The learned potential PET-OMat, first guess at the structure, which DFT may not use (16 atoms): 8 s on 4 vCPUs (Intel Xeon).", "r²SCAN single point (16 atoms, 48 k-points, spin-polarised): 76 s on 4 vCPUs (Intel Xeon).", "r²SCAN single point, 4 runs (16 atoms, spin-polarised, light settings): from 37 s (240 k-points) to 9.2 min (256 k-points) on 16 vCPUs (Intel Xeon), summing to 12 min.", "r²SCAN relaxation, 3 runs (spin-polarised): from 32 s (16 atoms, 240 k-points, 7 steps) to 1.8 min (32 atoms, 120 k-points, 6 steps) on 16 vCPUs, summing to 3.0 min.", "r²SCAN single point (16 atoms, 256 k-points, light settings): 31 s on 4 vCPUs (Intel Xeon).", "r²SCAN single point, 46 runs (spin-polarised): from 12 s (16 atoms, 256 k-points, light settings) to 3.9 min (32 atoms, 128 k-points, light settings) on 16 vCPUs, summing to 46 min.", "r²SCAN single point with band energies (16 atoms, 1,024 k-points, bands at 193 k-points, spin-polarised): 96 s on 16 vCPUs (Intel Xeon).", "r²SCAN single point with density of states (16 atoms, 108 k-points, 864-point k-mesh for the density of states, spin-polarised): 24 s on 16 vCPUs (AMD EPYC).", "r²SCAN+SOC single point with density of states (16 atoms, 108 k-points, 864-point k-mesh for the density of states): 2.3 min on 16 vCPUs (Intel Xeon).", "Together these used 17 vCPU-hours."]}}